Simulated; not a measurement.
{"formula": "Sr2SnS3F2", "space_group": "Pnma", "property": "the gap in a hybrid whose exact exchange follows the crystal's screening at every distance", "method": {"name": "a range-separated dielectric-dependent hybrid, starting from the crystal as relaxed in r²SCAN", "program": "dft", "run_in": "DD-RSH-CAM with spin–orbit coupling", "in_general": "DD-RSH-CAM (Chen et al., 2018, Phys. Rev. Materials 2, 073803) has full exact exchange at short range, and at long range a share 1/ε∞, by r²SCAN. Elements beyond Ni bring spin–orbit coupling, except beside some lanthanides. Zero-point motion is omitted. On 37 semiconductors without O or Cu, at measured cells, its mean error was 0.16 eV, and plain HSE06's 0.22. Many oxides' gaps are 0.5 to 1 eV too wide. The DFT code gives the permittivity, the screening and the levels. Our own scripts fit the range, and find the band edges, taking levels between the k-mesh's points from a like hybrid of shorter range."}, "notes": ["The DFT code calculated the crystal as relaxed in r²SCAN, with no atom moved, and made its orbitals self-consistent in the dielectric-dependent hybrid DD-RSH-CAM. Here its share of exact exchange falls from 100% at short range to 23.8% at long range, and the rest is PBE's. The share is half way down when two electrons are 0.37 Å apart."], "values": {"band_gap_by_DD-RSH-CAM_in_eV": 4.12, "excess_of_the_least_direct_gap_over_the_band_gap_by_DD-RSH-CAM_in_eV": 0, "electronic_permittivity_by_r²SCAN": 4.19, "inverse_range_of_the_screening_in_Å⁻¹": 1.28}, "structure": {"cell": {"a": 5.967, "b": 18.898, "c": 5.975}, "sites": [["Sr", "8d", 0.2469, 0.073, -0.0024], ["Sn", "4c", 0.343, 0.25, 0.5727], ["S", "4c", 0.2511, 0.25, -0.0238], ["S", "8d", 0.2571, 0.6326, -0.0137], ["F", "8d", 0.0008, 0.4997, 0.2525]], "relaxed_in": "r²SCAN", "starting_structure": "a measured one from the Crystallography Open Database"}, "notes_on_the_results": {"notes": ["The share at long range is the inverse of the electronic permittivity, which by perturbation theory in r²SCAN is 4.19, the mean of the principal values 4.06, 4.10 and 4.42.", "The inverse range, μ = 1.28 Å⁻¹, is fitted to the screening, as calculated at 1522 wavevectors in the random-phase approximation on r²SCAN's bands.", "Band gap in DD-RSH-CAM, with spin–orbit coupling: 4.12 eV, direct, at Γ. Without the coupling the band gap is 4.14 eV. The change that the coupling makes was found on a coarser k-mesh."]}, "run_times": {"this_calculation": ["r²SCAN DFPT permittivity and Born charges with their ground state (32 atoms, 24 k-points, further k-points of its own for the field's response): 38 s on 16 vCPUs (AMD EPYC).", "RPA@r²SCAN dielectric matrix at one q-point with its ground state (32 atoms, 2 k-points, 2,811 empty bands, 100 eV screening cutoff): 2.5 min on 16 vCPUs (AMD EPYC).", "DD-RSH-CAM single point (32 atoms, 18 k-points): 2.6 min on 32 vCPUs (AMD EPYC).", "DD-RSH-CAM single point (32 atoms, 9 k-points): 1.9 min on 16 vCPUs (AMD EPYC).", "DD-RSH-CAM's screened stand-in single point with band energies (32 atoms, 18 k-points, bands at 6 k-points): 3.9 min on 32 vCPUs (AMD EPYC).", "DD-RSH-CAM's screened stand-in single point with band energies (32 atoms, 9 k-points, bands at 7 k-points): 4.5 min on 16 vCPUs (AMD EPYC).", "r²SCAN+SOC single point with band energies (32 atoms, 12 k-points, with a search for the band edges over many further k-points): 17 s on 16 vCPUs (AMD EPYC).", "DD-RSH-CAM+SOC single point (32 atoms, 9 k-points): 6.7 min on 32 vCPUs (AMD EPYC).", "Together these used 9.6 vCPU-hours."]}}